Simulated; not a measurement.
{"formula": "YAu4Zn6", "space_group": "P-6m2", "property": "optical response and colour of a metal", "method": {"name": "r²SCAN", "program": "dft", "known_error": "In our tests on 21 metals, its reflectance near 633 nm missed the measured one by 4 percentage points in the median, but by 19 to 28 in copper, TiN and AuAl₂, and in an earlier test by 38 in VN."}, "notes": ["The spectrum is that of independent particles, without local fields or spin–orbit coupling. The free electrons' damping isn't calculated, but taken as 0.1 eV. The transitions between bands are smeared by 0.1 eV, and their lifetimes, which would smooth peaks and dips, are left out.", "A reflectance is a flat surface's at normal incidence, and the colour is that of its mirror reflection in daylight. They and ε are means over polarisations. The film is free-standing and has that mean ε, and the sunlight is AM1.5G. The sphere is far smaller than the wavelength, and a value for a range is a mean over photon energy.", "r²SCAN puts the filled d bands of Au too high, so any transitions from them begin too low, in a true metal by some tenths of an eV.", "The lowest plasmon is taken as the first energy at which ε₁ rises through zero with an ε₂ under 2, or under 5 if that zero is sharp. The strongest peak of energy loss can lie far higher. Over 8 eV ε₁ often grazes zero, so the plasmon can be many eV wide, and another zero could have counted. Its energy hasn't been tested against measurement."], "structure": {"cell": {"a": 7.362, "c": 4.1}, "sites": [["Y", "1a", 0, 0, 0], ["Au", "1c", "1/3", "2/3", 0], ["Au", "3k", 0.8061, 0.1939, 0.5], ["Zn", "3j", 0.5381, 0.4619, 0], ["Zn", "3k", 0.2046, 0.7954, 0.5]], "relaxed_in": "r²SCAN", "starting_structure": "a calculated one from the Alexandria database"}, "values": {"unscreened_plasma_energy_of_free_electrons_eV": 5.69, "least_unscreened_plasma_energy_over_polarisations_eV": 4.86, "polarisation_of_plasmon_and_onset": "along c", "lowest_plasmon_eV": 12.07, "interband_onset_eV": null, "reflectance_percent": {"450 nm": 68, "550 nm": 71, "633 nm": 74, "650 nm": 74}, "permittivity_at_633_nm": {"ε1": -17, "ε2": 19}, "interband_ε2": {"0.5 eV": 110, "0.75 eV": 61, "1 eV": 52, "1.25 eV": 39, "1.5 eV": 25, "2 eV": 17, "3 eV": 8.9, "5 eV": 5.7}, "plasmonic_quality_−ε1/ε2_at_633_nm": 0.91, "colour_CIELAB": {"L*": 88, "a*": -1, "b*": 3, "C*": 3}, "sunlight_absorbed_by_an_opaque_piece_percent": 25, "daylight_through_a_10_nm_film_percent": 24, "width_of_hyperbolic_range_eV": 0.0, "absorption_of_a_small_sphere_in_water_um2_per_um3": {"400 to 700 nm": 17, "700 to 1350 nm": 2.9}, "mean_interband_ε2_from_800_to_2500_nm": 53}, "ground_state": {"method": "r²SCAN", "program": "dft", "energy_above_hull_meV_per_atom": 14, "magnetic_order": "none"}, "notes_on_the_results": {"notes": ["The free electrons' plasma energy is 5.69 eV (4.9 across c and 7.1 along c). The plasmon is given for light polarised along c, where the crystal conducts best. With the transitions between bands, the lowest plasmon lies at 12.07 eV, where that polarisation's ε₁ rises through zero and ε₂, with the free electrons' part, is 1.2.", "For light polarised along c, the ε₂ of the transitions between bands is already over 1 at 0.3 eV, the lowest energy that is looked at, so no onset is given. A clear window, in which it stays under 1 just above the plasmon, is looked for only where the plasmon lies under 5 eV.", "At 633 nm, by axis, ε is −15 + 21i across c and −22 + 14i along c. Depending on the polarisation, it reflects 70% across c and 81% along c, a contrast of 11 points.", "The absorption of a small sphere of it in water has no strong, clear peak between 0.5 and 5 eV, but rises to 94 μm² per μm³ by 5 eV. The sphere's plasmon needs ε₁ near −3.5 and a small ε₂."]}, "run_times": {"this_property": ["r²SCAN single point with independent-particle optics (11 atoms, 396 k-points, 145 bands, k·p interpolation between the k-points): 2.0 min on 4 vCPUs (AMD EPYC)."]}}